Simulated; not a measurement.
{"what": "The passage of one Pd atom through graphene with a six-atom hole (one ring) whose 6 rim atoms are replaced by O.", "series": ["Metals through graphene with a six-atom hole (one ring) whose 6 rim atoms are replaced by O (the metal changes)", "Pd through openings in graphene (the opening changes)"], "method": "Plane-wave PAW DFT in our DFT code, with a smooth cutoff about 540 eV, Gaussian smearing of 0.05 eV, a dipole correction and a search for lower electronic states at each minimum and top. Structures, and every value that names no other method, are from r²SCAN+rVV10 on a shifted 2×2 k-mesh, at its own lattice constant. The values of HSE06+rVV10, rev-vdW-DF2, RPBE are single points at those structures, and not their own minima or saddles. HSE06's rVV10 has our DFT code's own fitted damping. RPBE has no dispersion. Each value under energies includes the change that r²SCAN+rVV10 gave on a shifted 4×4 k-mesh. The periodic cell is neutral, with one guest, and the sheet free-standing, with no substrate, metal film or field. Energies are static, with no zero-point or thermal terms, and with collinear spin and no spin–orbit coupling.", "search": "The learned potential PET-MAD-S 1.6 proposed the structures: it dropped the atom on up to ten spots of each face (or of one, where they're alike) and put it at 16 random places in the sheet, all within 3.4 Å of the defect's middle. The minima and tops given here were then relaxed in r²SCAN+rVV10, with every atom free and the cell fixed, the tops by a climbing elastic band. The atom was also dropped into the widest channel in r²SCAN+rVV10 itself. The path is the lowest over all those hops, which may be joined through copies by symmetry. Hops that looked far lower than the highest weren't climbed. No path was tried on which the atom stays behind in place of one of the sheet's, so a lower route may exist.", "lab_check": "The barriers are unchecked, as we found no measured one for a metal's passage through a known opening. Against related measurements, mostly on supported sheets or bulk crystals, r²SCAN+rVV10 missed two of our marks. Taking a top under the free atom's energy plus 0.3 eV as passable, it gave 4 of 5 reported outcomes (3 of them inferred with DFT's help), but not the only one that was blocked, Au at bilayer silica. For K on graphene it gave a binding 46% (0.46 eV) stronger, and a height just over 7% lower, than those on graphite, against marks of 25% and 7%. It met our marks on 6 bond lengths in graphene's holes (1.2% off on average; 4 are EXAFS fits of N-doped carbon powders) and on adatoms' sites and magnetism (5 of 6 right, but not Co's site).", "known_errors": "The search can miss a lower path or minimum. A second one, with other random starts and twice the effort, moved 5 of 58 random cases' barriers by over 0.1 eV: one down by 0.4 eV (53%), and four up by 8 to 14%. Another learned potential led DFT to a barrier over 0.1 eV lower in 2 of 27 (by 4 to 5%), and to such a deeper minimum in 1 of 28 (by 7% of its binding). Cells about twice as large moved 10 barriers by 0.05 eV on average (1.5% of their mean, but 45% of the smallest), and their binding energies by up to 7%, though the cases that depend most on the k-mesh weren't among them. In 4 cases VASP, on the same structures, differed by up to 0.02 eV in the barrier (at most 8%) and up to 0.13 eV in the binding energy (29% of that one).", "definitions": "A minimum counts if the guest has pulled none of the sheet's atoms from its place and lies within 4.2 Å of the defect's axis, or else only where no other was found. A landing is the lowest such one that an atom dropped from that side relaxed into, which can lie within the sheet, or at which the proposed paths stopped at over 0.5 Å from the middle on that side, if the way from there has the same top. A barrier is the path's top over that landing, so it leaves out the energy to get away again afterwards. The binding energy is the free atom's and the empty sheet's, less that of the deepest minimum that counts, which needn't lie on the path. A height is over the sheet's middle plane, as that lies about the atom. The solid metal is fcc Pd.", "empty_sheet": {"cell": "C60O6", "unstrained_lattice_constant_A": 2.455, "faces_are_alike": true, "widest_straight_channel_radius_to_the_nuclei_A": 2.83, "buckling_A": 0.0, "cell_moment_muB": {"r²SCAN+rVV10": 0.0, "HSE06+rVV10": 0.0, "rev-vdW-DF2": 0.0, "RPBE": 0.0}, "work_function_of_the_upper_face_eV": 4.06, "about": "This is the lowest form that was found from starts near the plain cut. One whose atoms have hopped to other sites could be lower.", "largest_move_as_the_opening_relaxed_A": 0.04}, "free_atom_moment_muB": {"r²SCAN+rVV10": 0.0, "HSE06+rVV10": 0.0, "rev-vdW-DF2": 0.0, "RPBE": 0.0}, "energies": {"barrier_from_above_eV": {"r²SCAN+rVV10": 1.12, "HSE06+rVV10": 1.05, "rev-vdW-DF2": 1.1, "RPBE": 0.99}, "binding_energy_eV": {"r²SCAN+rVV10": 1.71, "HSE06+rVV10": 1.33, "rev-vdW-DF2": 1.51, "RPBE": 0.9}, "top_over_the_free_atom_eV": {"r²SCAN+rVV10": -0.59, "HSE06+rVV10": -0.28, "rev-vdW-DF2": -0.41, "RPBE": 0.1}, "deepest_minimum_over_the_solid_metal_eV": {"r²SCAN+rVV10": 2.73}, "top_over_the_solid_metal_eV": {"r²SCAN+rVV10": 3.85}, "deepest_minimum_over_an_adatom_on_the_perfect_sheet_eV": {"r²SCAN+rVV10": -0.19, "HSE06+rVV10": -0.15, "rev-vdW-DF2": -0.21, "RPBE": -0.24}, "top_over_an_adatom_on_the_perfect_sheet_eV": {"r²SCAN+rVV10": 0.93, "HSE06+rVV10": 0.9, "rev-vdW-DF2": 0.9, "RPBE": 0.75}}, "agreement": {"barrier_from_above": "The 4 functionals span 0.13 eV (12% of r²SCAN+rVV10's value), and agree on the sign.", "binding_energy": "The 4 functionals span 0.81 eV (47% of r²SCAN+rVV10's value), and agree on the sign.", "top_over_the_free_atom": "The 4 functionals span 0.69 eV (117% of r²SCAN+rVV10's value), and differ in sign."}, "rates": {"about": "log₁₀ of the passages a second of an atom at the upper landing, by Arrhenius's law with an assumed, and not calculated, attempt frequency of 10¹³ per second. It leaves out getting away on the far side, and the atom's leaving by easier ways.", "at_100_C": {"r²SCAN+rVV10": -2.1, "HSE06+rVV10": -1.2, "rev-vdW-DF2": -1.9, "RPBE": -0.4, "spread_in_decades": 1.8}, "at_400_C": {"r²SCAN+rVV10": 4.6, "HSE06+rVV10": 5.1, "rev-vdW-DF2": 4.8, "RPBE": 5.6, "spread_in_decades": 1.0}}, "landing_from_above": {"height_A": 2.09, "nearest_neighbours_A": {"C": [2.09, 2.09]}, "guest_hirshfeld_moment_muB": 0.0, "guest_bader_charge_e": 0.14, "largest_move_of_a_sheet_atom_A": 0.22, "cell_moment_muB": {"r²SCAN+rVV10": 0.0, "HSE06+rVV10": 0.0, "rev-vdW-DF2": 0.0, "RPBE": 0.0}, "work_function_of_the_upper_face_eV": 3.79}, "top_of_the_path": {"height_A": 2.02, "nearest_neighbours_A": {"O": [2.24]}, "guest_hirshfeld_moment_muB": 0.0, "guest_bader_charge_e": 0.12, "largest_move_of_a_sheet_atom_A": 0.04, "cell_moment_muB": {"r²SCAN+rVV10": 0.0, "HSE06+rVV10": 0.0, "rev-vdW-DF2": 0.0, "RPBE": 0.0}, "work_function_of_the_upper_face_eV": 3.7, "energy_of_bending_the_sheet_alone_eV": 0.02}, "path": {"about": "From above to below, in r²SCAN+rVV10, without the finer mesh. Energies count from the landing from above, and the images' include the smearing's entropy.", "steps": [{"minimum_eV": 0.0, "height_A": 2.09, "nearest_neighbours_A": {"C": [2.09, 2.09]}}, {"hop": "climbed", "top_eV": 1.12, "images_height_A": [2.09, 2.07, 2.02, 1.28, 0.01, -1.11, -2.04, -2.07, -2.09], "images_eV": [0.0, 0.69, 1.12, 1.07, 0.9, 1.05, 1.12, 0.71, 0.0], "images_cell_moment_muB": [0, 0, 0, 0, 0, 0, 0, 0, 0], "its_dips_relaxed": [{"minimum_eV": 0.9, "height_A": 0.0, "nearest_neighbours_A": {"O": [2.82, 2.82, 2.82, 2.82, 2.82, 2.82]}}]}, {"minimum_eV": 0.0, "height_A": -2.09, "nearest_neighbours_A": {"C": [2.09, 2.09]}}], "crosses_this_far_from_the_axis_A": 0.0}, "structures": {"about": "Cartesian positions in Å, from r²SCAN+rVV10, of the guest and of 24 of the sheet's atoms about its way.", "cell": [[14.728, 0.0, 0.0], [-7.364, 12.755, 0.0], [0.0, 0.0, 14.0]], "empty": ["C -1.21 3.51 0.00", "O 0.00 2.83 0.00", "C 2.43 -2.80 0.00", "C 3.66 -3.53 0.00", "O 2.45 -1.41 0.00", "O 2.45 1.41 0.00", "C 3.64 0.70 0.00", "C 1.21 3.51 0.00", "C 2.43 2.80 0.00", "C 3.64 -0.70 0.00", "C -3.66 -3.53 0.00", "C -4.89 -1.40 0.00", "C -3.64 0.70 0.00", "C -1.23 -4.93 0.00", "C 0.00 -5.66 0.00", "C -2.43 -2.80 0.00", "C -1.21 -3.51 0.00", "C -3.64 -0.70 0.00", "O -2.45 -1.41 0.00", "O -2.45 1.41 0.00", "C -2.43 2.80 0.00", "C 1.23 -4.93 0.00", "O 0.00 -2.83 0.00", "C 1.21 -3.51 0.00"], "landing_from_above": ["Pd -1.84 -3.20 2.17", "C -1.21 3.50 -0.02", "O 0.00 2.82 -0.02", "C 2.44 -2.81 -0.02", "C 3.66 -3.53 -0.01", "O 2.45 -1.42 -0.04", "O 2.45 1.41 -0.04", "C 3.64 0.70 -0.03", "C 1.21 3.51 -0.02", "C 2.43 2.80 -0.03", "C 3.64 -0.71 -0.03", "C -3.67 -3.53 0.10", "C -4.89 -1.40 0.02", "C -3.65 0.71 0.00", "C -1.22 -4.95 0.09", "C 0.00 -5.66 0.02", "C -2.44 -2.77 0.21", "C -1.18 -3.50 0.21", "C -3.65 -0.70 0.00", "O -2.46 -1.40 -0.07", "O -2.45 1.41 -0.02", "C -2.43 2.80 -0.02", "C 1.23 -4.94 0.01", "O 0.02 -2.83 -0.08", "C 1.22 -3.51 -0.01"], "top_of_the_path": ["Pd -0.01 -1.89 2.00", "C -1.21 3.51 0.00", "O 0.00 2.82 0.00", "C 2.44 -2.80 -0.02", "C 3.66 -3.53 -0.01", "O 2.45 -1.41 -0.01", "O 2.45 1.41 0.00", "C 3.64 0.70 0.00", "C 1.21 3.51 0.00", "C 2.43 2.80 0.00", "C 3.65 -0.70 0.00", "C -3.66 -3.53 -0.01", "C -4.89 -1.40 0.00", "C -3.64 0.70 0.00", "C -1.23 -4.93 0.00", "C 0.00 -5.66 0.00", "C -2.44 -2.80 -0.02", "C -1.22 -3.51 0.00", "C -3.65 -0.70 0.00", "O -2.45 -1.41 -0.01", "O -2.45 1.41 0.00", "C -2.43 2.80 0.00", "C 1.23 -4.93 0.00", "O 0.00 -2.81 -0.04", "C 1.22 -3.51 0.00"]}, "run_times": ["relaxation with r²SCAN+rVV10 in our DFT code (2 atoms): 4 s on 8 vCPUs (AMD EPYC).", "starting structures, relaxed by the learned potential PET-MAD-S 1.6 (66 atoms): 47 s on 4 vCPUs (AMD EPYC).", "r²SCAN+rVV10 relaxations in our DFT code, with searches for lower electronic states, 10 runs (66 to 67 atoms): 65 to 430 s each on 16 vCPUs (AMD EPYC, Intel Xeon).", "a search for resting places and paths, by the learned potential PET-MAD-S 1.6 (67 atoms): 128 s on 8 vCPUs (AMD EPYC).", "r²SCAN+rVV10 climbing elastic band in our DFT code, with a search for lower electronic states at its top (67 atoms): 778 s on 16 vCPUs (AMD EPYC).", "single points in our DFT code, with searches for lower electronic states, by r²SCAN+rVV10, rev-vdW-DF2, RPBE, 4 runs (1 to 67 atoms): 104 to 696 s each on 16 vCPUs (AMD EPYC, Intel Xeon).", "HSE06+rVV10 single point in our DFT code, started from r²SCAN+rVV10's, with searches for lower electronic states, 4 runs (1 to 67 atoms): 20 to 29 s each on one H200.", "single points in our DFT code, with searches for lower electronic states, by r²SCAN+rVV10 (66 atoms): 55 s on 16 vCPUs (AMD EPYC).", "r²SCAN+rVV10 relaxation of the solid metal in our DFT code (1 atoms): 8 s on 8 vCPUs (AMD EPYC)."]}